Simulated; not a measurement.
{"material": "amorphous Si₄₀Se₆₀", "nominal_atomic_percent": {"Se": 60.0, "Si": 40.0}, "how_its_cells_were_made": "A learned potential (a NEP) cooled 6 melts of about 100 atoms (starting temperature 1200 K) at 0.7 K/ps, under 0.3 GPa, and another, PET-MAD, annealed them. VASP, in r²SCAN+rVV10 without spin, then relaxed each glass's atoms and volume at 0 K. The melts were cooled under a load, which was chosen to bring six trial glasses near their measured densities. So fast a quench leaves more disorder than a real glass has, and the composition may really crystallise or unmix.", "cell": "Number 3 of 6. One cell's values scatter about the glass's.", "atoms_in_the_cell": {"Se": 60, "Si": 40}, "structure": {"method": "A learned potential's quench, last relaxed in r²SCAN+rVV10 by our DFT code.", "cubic_cell_side_angstrom": 14.414, "positions_angstrom": {"Se": [[4.86, 7.13, 0.65], [13.76, 4.63, 5.07], [1.98, 0.37, 5.09], [8.84, 10.51, 1.34], [4.71, 6.88, 7.52], [11.14, 14.05, 9.86], [8.02, 5.75, 6.13], [5.61, 10.18, 10.74], [10.16, 12.11, 6.81], [7.35, 3.04, 3.62], [3.37, 12.02, 7.51], [13.96, 10.97, 4.49], [9.89, 12.71, 13.04], [6.88, 13.28, 8.88], [7.7, 8.25, 12.68], [5.99, 9.61, 3.0], [13.68, 11.65, 8.46], [6.24, 0.23, 1.18], [5.76, 14.31, 5.66], [8.72, 6.83, 1.44], [4.01, 0.83, 9.13], [2.89, 13.93, 0.45], [1.65, 8.76, 6.43], [11.33, 9.1, 13.74], [7.99, 7.59, 9.15], [9.61, 1.62, 6.54], [12.2, 12.01, 1.55], [5.46, 13.32, 12.17], [12.73, 14.27, 5.26], [12.36, 5.85, 14.0], [11.69, 8.42, 2.97], [0.28, 5.91, 8.13], [3.78, 2.5, 2.48], [1.75, 6.76, 2.82], [6.87, 4.48, 13.89], [0.29, 4.02, 1.47], [10.13, 1.06, 0.88], [13.79, 8.38, 10.62], [12.84, 0.92, 12.52], [10.79, 10.27, 9.9], [13.89, 4.19, 11.28], [4.86, 10.81, 0.0], [0.78, 2.42, 7.97], [7.35, 1.91, 10.95], [4.15, 2.36, 13.01], [6.93, 9.67, 6.41], [5.47, 5.8, 3.46], [13.42, 11.78, 12.21], [4.87, 3.47, 6.5], [10.28, 3.34, 12.21], [11.7, 3.56, 8.58], [0.53, 9.74, 1.09], [2.13, 10.65, 11.92], [9.03, 13.79, 3.93], [1.57, 7.14, 13.31], [2.83, 7.58, 9.9], [11.04, 4.33, 2.49], [5.06, 4.57, 10.32], [13.77, 0.45, 1.53], [10.84, 6.46, 10.78]], "Si": [[10.72, 2.11, 2.85], [4.78, 0.3, 13.82], [11.8, 13.37, 11.96], [12.83, 1.29, 3.45], [10.15, 8.62, 1.25], [11.44, 12.1, 8.69], [3.82, 7.49, 13.11], [3.37, 6.2, 4.32], [4.31, 9.19, 1.52], [13.16, 10.15, 2.48], [0.95, 4.32, 6.67], [8.35, 6.28, 13.64], [12.53, 3.91, 0.8], [6.85, 7.49, 7.17], [12.24, 1.57, 0.21], [5.07, 9.75, 5.08], [2.93, 4.19, 5.47], [6.45, 8.06, 10.76], [1.69, 10.18, 4.6], [3.7, 7.96, 5.8], [10.48, 14.07, 5.68], [10.41, 5.54, 12.81], [9.01, 1.67, 4.35], [2.18, 2.44, 4.08], [10.65, 11.15, 0.12], [4.59, 6.67, 11.09], [14.39, 3.05, 3.54], [3.54, 11.56, 5.25], [5.85, 0.26, 10.36], [4.95, 13.68, 7.71], [13.92, 3.96, 9.03], [11.67, 4.34, 10.69], [2.14, 9.02, 2.55], [5.97, 3.38, 12.05], [4.18, 0.26, 2.2], [4.17, 9.78, 12.5], [1.47, 8.51, 11.49], [3.92, 13.75, 4.4], [6.36, 4.52, 5.11], [13.03, 10.5, 10.34]]}}, "density": {"method": "The volume that VASP's r²SCAN+rVV10 gave after the learned potential's quench.", "known_error": "It was about 4% under the measured density in 32 chalcogenide glasses and films.", "g_per_cm3": 3.25}, "thermal_conductivity": {"method": "Calculated by the harmonic theory of Allen and Feldman, in r²SCAN+rVV10 without spin, by our plane-wave PAW DFT code. That relaxed the cell's atoms again at its volume, to 0.003 eV/Å, and found its force constants by perturbation theory, at 300 eV and Γ. They were interpolated to 4×4×4 wavevectors, with the long-ranged forces of the Born charges. A mode's diffusivity sums its couplings to the others by the heat flux, and we gave that sum's delta function a Gaussian's standard deviation of 0.54 meV, which is four spacings of the lower half of the modes. The modes have Bose–Einstein statistics, and the structure is frozen at every temperature. Anharmonicity, the long free paths of sound waves, any electrons' heat and a film's interfaces are left out.", "known_error": "It usually reads low, and it failed its check on changes. For about 35 chalcogenide glasses and films at room temperature, it gave a median of about 0.75 of the measured value, and 0.6 to 1.15 for eight in ten. Most bulk selenides read about 0.7, as did Ge₂Sb₂Te₅, the best-measured film, while one laboratory's films and two Te-rich glasses mostly read high. It followed the changes among bulk Ge–Ga–Se glasses, but among like tellurides it did worse than assuming none. Other temperatures are unchecked, and many such glasses soften or crystallise below 600 K.", "at_300_k_w_per_m_k": 0.196, "along_x_y_and_z_at_300_k_w_per_m_k": [0.154, 0.175, 0.26], "by_temperature_w_per_m_k": {"100 K": 0.147, "150 K": 0.169, "200 K": 0.182, "250 K": 0.191, "300 K": 0.196, "400 K": 0.203, "500 K": 0.206, "600 K": 0.208}}, "dielectric_response": {"method": "Perturbation theory in r²SCAN+rVV10 by our DFT code, on one shifted k-point, with the ions' part from the harmonic modes at Γ. One soft mode can dominate that part in a cell.", "known_error": "These weren't checked against measurements, and defect levels in a quenched cell's gap can inflate them. In 99 chalcogenide cells the electronic constant was a median 6% above that of a method in VASP, and the static one 9%.", "electronic_dielectric_constant": 5.03, "static_dielectric_constant": 6.38, "mean_born_charges_e": {"Se": -1.19, "Si": 1.78}}, "run_times": ["r²SCAN+rVV10 relaxation, perturbation theory with a field and Allen–Feldman sums in our DFT code (100 atoms): 711 s on 16 vCPUs (AMD EPYC)."]}